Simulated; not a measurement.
{"formula": "CePdGa", "space_group": "Pnma", "property": "electric field gradients and quadrupole couplings", "method": {"name": "r²SCAN", "program": "our DFT code", "known_error": "In our tests on 74 crystals, none a known magnet or with a U, 83 quadrupole couplings lay typically 10% from the measured ones, but small ones can be far off, and in four salts with nearly degenerate d orbitals Fe's Mössbauer splittings were mostly 1.6 to 3 times too large."}, "notes": ["The gradients are for atoms at rest. Vzz is the tensor's principal value of largest size. A coupling is the size of eQVzz/h, for the isotope's tabulated quadrupole moment Q (Stone, IAEA, INDC(NDS)-0833, 2021).", "Spin–orbit coupling is left out, which can move the gradients at and beside Ce. In our tests it moved some heavy elements' by next to nothing, and Bi's in Bi₂Se₃ by over half.", "The gradient at Pd is what is left of large parts that cancel. In our repeats of gradients over 0.3 × 10²¹ V/m² that passed our other checks, our DFT code's and VASP's sizes differed by over a quarter at 3 of 36 sites of Pd and 12 of 55 of Pt.", "The gradients are those of the magnetic state, whose order, uneven filling of the orbitals or slight distortion can give a site a gradient or an asymmetry that the structure's symmetry forbids. Where it makes a site's atoms differ, the largest is given. An NQR line leaves out the hyperfine field of that order, which would split it.", "The remaining notes are on the crystal's structure and ground state.", "r²SCAN leaves the 4f electron of trivalent Ce at the Fermi level, which can make an insulator a metal. A partly filled 4f shell has several states in r²SCAN, and a calculation can end in one that is up to 0.1 eV per atom above the lowest.", "r²SCAN can give a metal moments that are too large, or that the real one lacks, and can choose the wrong order."], "caution": "Some of these results are doubtful; see the notes after them.", "values": {"sites": {"Ce": {"Vzz_1e21_V_per_m2": null}, "Pd": {"Vzz_1e21_V_per_m2": 15.1, "asymmetry": 0.03, "isotope": "105Pd", "quadrupole_coupling_size_MHz": 240, "highest_NQR_line_MHz": 72.1}, "Ga": {"Vzz_1e21_V_per_m2": 5.35, "asymmetry": 0.55, "Vzz_axis": "towards a neighbouring Pd", "isotope": "69Ga", "quadrupole_coupling_size_MHz": 22.1, "highest_NQR_line_MHz": 11.6}}}, "structure": {"cell": {"a": 7.137, "b": 4.573, "c": 7.702}, "sites": [["Ce", "4c", 0.0254, 0.25, 0.1995], ["Pd", "4c", 0.2847, 0.25, 0.9064], ["Ga", "4c", 0.1706, 0.25, 0.5785]], "relaxed_in": "r²SCAN", "starting_structure": "a calculated one from the Materials Project"}, "ground_state": {"method": "r²SCAN", "program": "our DFT code", "energy_above_hull_meV_per_atom": 0, "magnetic_order": "ferromagnetic", "kind_of_order_is_decided_in_this_method": false}, "notes_on_the_results": {"notes": ["In 10²¹ V/m², Vzz comes out as +6.22 (asymmetry 0.71) at Ce. That isn't given as a value, since the f shell may be partly filled, and this calculation can't be relied on for which of its orbitals are filled.", "By Löwdin's projections, Ga's p orbital along the axis of Vzz holds 0.69 electrons, and the two across it 0.79 each on average. These counts move charge from anions to cations, so they compare only between sites with like neighbours, and to about 0.03 electron. In our tests an imbalance of under 0.2 electron followed the gradient poorly.", "At Pd, a coarser mesh of k-points may change the gradient by up to a quarter, or by 0.04 × 10²¹ V/m² where it is small.", "The remaining notes are on the crystal's structure and ground state.", "Learned potentials relaxed some other structures of this formula and put them higher, and DFT didn't calculate them, so one may still be lower.", "The magnetic order is undecided, since the lowest states are too close to rank with confidence."]}, "run_times": {"this_property": ["Our DFT code, r²SCAN single point with electric field gradients, 2 runs (12 atoms, spin-polarised): 1.7 min (400 k-points) and 4.9 min (720 k-points) on 16 vCPUs (AMD EPYC).", "Our DFT code, r²SCAN single point (12 atoms, 400 k-points, spin-polarised): 2.4 min on 16 vCPUs (AMD EPYC).", "Together these used 2.4 vCPU-hours."]}}